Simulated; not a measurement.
{"formula": "Ga3O3(PO4)", "space_group": "R3m", "property": "point defect", "of": {"defect": "interstitial H"}, "method": {"name": "HSE06 supercell at one k-point, with the atoms held where r²SCAN left them after a search in PBEsol, and corrected for its size", "program": "VASP 6.6.1, with our DFT code for the band gap and the permittivities, and pydefect 0.10.1 for the correction", "known_error": "Hydrogen's levels were 0.09 eV from measured ones on average in eight semiconductors, though in wide gaps it came out deep where a shallow state is also seen."}, "notes": ["Charges from +1 to −1 were calculated, in a supercell of 88 atoms whose images lie 10.2 Å apart. There, at one mean-value k-point, away from Γ, VASP relaxed eleven defect structures with PBEsol, and then, with r²SCAN, the best at each charge that the defect held. A relaxation stops, often at its first step in the second functional, once it is predicted to gain under 4 meV more in the first or 8 meV in the second, and that gain is counted. One that runs out of steps may have up to 50 meV left. The size correction (after Kumagai and Oba) uses a static permittivity of 7.6 to 9.4 by axis.", "Only its likeliest places were calculated, so a lower one may have been missed. Only the nearest neighbours are listed, so longer bonds may be left out.", "The remaining notes are on the crystal's structure and ground state.", "The gap in r²SCAN is typically 20 to 30% too narrow, by our tests."], "caution": "Some of these results are doubtful; see the notes after them.", "values": {"host_band_gap_eV": 5.43, "stable_charges": [1, -1], "transition_levels": [{"charges": "+1/-1", "above_valence_band_eV": 4.58, "below_conduction_band_eV": 0.85}]}, "structure": {"cell": {"a": 7.904, "c": 6.739}, "sites": [["Ga", "9b", 0.1299, 0.8701, 0], ["P", "3a", 0, 0, 0.5894], ["O", "3a", 0, 0, 0.8238], ["O", "9b", 0.207, 0.793, 0.772], ["O", "9b", 0.2265, 0.7735, 0.1965]], "relaxed_in": "r²SCAN", "starting_structure": "a measured one from the Crystallography Open Database"}, "ground_state": {"method": "r²SCAN", "program": "our DFT code", "energy_above_hull_meV_per_atom": 0, "magnetic_order": "none"}, "notes_on_the_results": {"notes": ["VASP then ran HSE06 on four of the defect's structures and on the perfect cell, with the atoms held. Those are the states that were stable in r²SCAN or might become so, and the hybrid hasn't tested any other charge. The valence-band top is the perfect cell's highest level, moved by r²SCAN's step from its k-point to the true top, and the gap of 5.4 eV is HSE06's by our DFT code.", "As the Fermi level rises through the gap, the defect's charge goes from +1 to −1. (+1/−1) lies 4.58 eV above the valence-band top and 0.85 eV below the conduction-band bottom. It takes more than one electron at once (negative U), and there the charge 0 lies 0.78 eV higher by a hydrogen-like estimate.", "Counting from the valence-band top, the study from r²SCAN's energies, in the same gap, has (+1/−1) at 4.44 eV.", "At a charge of +1, it has 1 O at 1.00 Å. At a charge of −1, it has 1 P at 1.39 Å.", "HSE06 often makes so wide a gap too narrow, by a few tenths of an eV or, in the widest, by over 2 eV, so levels may lie further from one edge or both than is given, and one just inside the true gap may be missed."]}, "run_times": {"this_property": ["Our DFT code, r²SCAN single point (11 atoms, 100 k-points): 9 s on 4 vCPUs (AMD EPYC).", "Our DFT code, HSE06 single point with band energies (11 atoms, 54 k-points, bands at 3 k-points): 27 s on 16 vCPUs (AMD EPYC).", "Our DFT code, r²SCAN single point with band energies (11 atoms, 160 k-points, bands at 4 k-points): 14 s on 4 vCPUs (AMD EPYC).", "Our DFT code, r²SCAN DFPT Γ-point phonons, permittivity and Born charges with their ground state (11 atoms, 100 k-points, further k-points of its own for the field's response): 19 s on 16 vCPUs (AMD EPYC).", "pydefect, finite-size charge corrections, 20 runs: 2 to 4 s each on 4 vCPUs, summing to 59 s.", "Its runs, timed or not, include those on the perfect crystal, and the semilocal search for the defect's structures."]}}